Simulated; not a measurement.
{"formula": "Cu3Mg(OH)6Cl2", "space_group": "P-3m1", "property": "sound speeds, the Debye temperature, and rough estimates of the thermal conductivity", "method": {"name": "Christoffel's equation for sound, starting from the crystal as relaxed in LAK", "program": "VASP 6.6.1", "run_in": "LAK", "by_quantity": ["Debye temperature, longitudinal speed of sound, transverse speed of sound: LAK, from the elastic constants"], "in_general": "The elastic constants, from strained cells in the ground state's own method, give the speeds and the Debye temperature. Cahill's model gives the conductivity of a glass, and Slack's formula a rough one for the crystal, with no scattering calculated and the anharmonicity guessed from Poisson's ratio. In our test on 51 measured crystals, with r²SCAN's elastic constants, Slack's was typically off by a factor of 2.6, either way. The ground state's own program gives the stresses. Our own scripts fit the elastic constants to them, and apply the published formulas.", "caveats": ["LAK has no long-range dispersion forces, so any speed that rests on contacts between neutral layers, chains or molecules is unsure."]}, "notes": ["LAK has no long-range dispersion forces, so any speed that rests on contacts between neutral layers, chains or molecules is unsure."], "structure": {"cell": {"a": 6.296, "c": 5.824}, "sites": [["Cu", "3e", 0.5, 0, 0], ["Mg", "1a", 0, 0, 0], ["O", "6i", 0.1747, 0.8253, 0.1545], ["H", "6i", 0.1973, 0.8027, 0.3158], ["Cl", "2d", "1/3", "2/3", 0.625]], "relaxed_in": "LAK", "starting_structure": "a measured one from the Crystallography Open Database"}, "values": {"longitudinal_sound_speed_of_a_polycrystal_in_km/s": 5.21, "shear_sound_speed_of_a_polycrystal_in_km/s": 2.93, "Debye_mean_of_the_sound_speeds_in_km/s": 3.22, "highest_sound_speed_in_any_direction_in_km/s": 5.91, "lowest_sound_speed_in_any_direction_in_km/s": 2.46, "acoustic_impedance_of_a_polycrystal_in_MRayl": 16.8, "Debye_temperature_from_the_elastic_constants_in_K": 429, "least_lattice_thermal_conductivity_at_300_K_by_Cahill's_model_in_W/(m_K)": 1.08, "lattice_thermal_conductivity_at_300_K_by_Slack's_formula_in_W/(m_K)": 2.3}, "notes_on_the_results": {"notes": ["Sound, from the elastic constants by VASP's LAK: in a polycrystal 5.21 km/s lengthwise and 2.93 in shear, from a bulk modulus of 50.5 GPa, a shear modulus of 27.7 GPa and a density of 3.22 g/cm³. Its acoustic impedance is 16.8 MRayl.", "The three waves' speeds in km/s are 5.91, 3.39 and 2.46 along a; 4.68, 2.46 and 2.46 along c. Over all directions they range from 2.46 to 5.91.", "Debye temperature: 429 K, from a mean speed of 3.22 km/s, which is over the single crystal's directions and weights the slowest waves most.", "Cahill's model gives 1.08 W/(m K) at 300 K for the conductivity that its lattice would have as a glass, which is roughly the least that it could have.", "Slack's formula gives 2.3 W/(m K) at 300 K, for 18 atoms in the primitive cell and a Grüneisen parameter of 1.59, which is only guessed from Poisson's ratio, 0.27. No scattering of phonons was calculated."]}, "run_times": {"this_calculation": ["The learned potential PET-OMat, finite-difference Hessian to precondition DFT's relaxation, 5 runs (18 atoms): 10 to 14 s each on 4 vCPUs (AMD EPYC), summing to 61 s.", "VASP, LAK relaxation in a fixed cell for the elastic constants, 5 runs (18 atoms, 5×5×5 k-mesh, spin-polarised): from 4.8 min (2 steps) to 28 min (5 steps) on 16 vCPUs (AMD EPYC), summing to 88 min.", "Together these used 23 vCPU-hours."]}}